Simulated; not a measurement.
{"formula": "Y2Fe2RhIr2B4", "space_group": "Fmmm", "property": "Mössbauer parameters", "of": {"nucleus": "57Fe"}, "method": {"name": "r²SCAN", "program": "dft", "known_error": "In our tests its isomer shifts missed 37 measured ones by 0.07 mm/s on average, and its splittings were typically a quarter off, but far more in FeSi, FeP and FeSe and where d orbitals are nearly degenerate."}, "notes": ["The parameters are for atoms at rest. Velocities are for the γ ray of 14.41 keV. The splitting has the sign of eQVzz, for the excited level's tabulated quadrupole moment Q of +160 mb (Stone, IAEA, INDC(NDS)-0833, 2021).", "The isomer shift is against α-iron, at room temperature, from the density at the nucleus by a straight line that is fitted to the measured shifts of 37 sites.", "Spin–orbit coupling is left out, which can move the gradients at and beside Ir. In our tests it moved some heavy elements' by next to nothing, and Bi's in Bi₂Se₃ by over half.", "The remaining notes are on the crystal's structure and ground state.", "r²SCAN puts the magnetic metals Cr, Fe and Co too low in energy beside many of their compounds, so one that has been made can seem unstable, most of all where that element is among its competing phases."], "structure": {"cell": {"a": 5.338, "b": 9.491, "c": 11.033}, "sites": [["Y", "8i", 0, 0, 0.3545], ["Fe", "8f", 0.25, 0.25, 0.25], ["Rh", "4a", 0, 0, 0], ["Ir", "8e", 0.25, 0.25, 0], ["B", "16m", 0, 0.1643, 0.1404]], "relaxed_in": "r²SCAN", "starting_structure": "a calculated one from the Open Quantum Materials Database"}, "values": {"sites": {"Fe": {"isomer_shift_mm_per_s": -0.15, "quadrupole_splitting_mm_per_s": -0.14, "Vzz_1e21_V_per_m2": -0.77, "asymmetry": 0.74, "Vzz_axis": "along a"}}}, "ground_state": {"method": "r²SCAN", "program": "dft", "energy_above_hull_meV_per_atom": 90, "magnetic_order": "none"}, "notes_on_the_results": {"notes": ["By Löwdin's projections, Fe's d orbitals hold 6.95 electrons, and dxy + dx²−y² − (dxz + dyz)/2 − dz² is +0.21, with z along the axis of Vzz. These counts move charge from anions to cations, so they compare only between sites with like neighbours, and to about 0.03 electron. A positive imbalance makes Vzz more positive, but uneven p orbitals, which aren't counted, often outweigh it."]}, "run_times": {"this_property": ["r²SCAN single point with electric field gradients, 2 runs (11 atoms): 11 s (9×9×9 k-mesh) and 20 s (1,372 k-points) on 16 vCPUs (AMD EPYC).", "r²SCAN single point (11 atoms, 9×9×9 k-mesh): 12 s on 16 vCPUs (AMD EPYC).", "Together these used 11 vCPU-minutes."]}}